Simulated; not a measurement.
{"subject": "Segregation of Zr to the coincidence interface of Mo(110) with Ru(0001)", "series": ["Guests at the coincidence interface of Mo(110) with Ru(0001), in which the guest changes", "Zr at the interfaces of Mo (bcc), in which the other material or the faces that meet changes"], "method": "Plane-wave PAW r²SCAN, at a cutoff of 450 eV, with no spin–orbit coupling, zero-point energy or entropy. The periodic cell has 154 sites and one guest for every 1.05 nm² of the interface, 9.5 Å from its images. Its size is fixed, and its second interface, whose atoms are held, is 13.3 Å away across the Mo. The learned potential PET-MAD proposed forms at the interface from 33 starts. r²SCAN relaxed 7 of those forms, mostly the likeliest to be lowest. The perfect crystal, in a cell of 128 sites, was searched likewise. The starts had the guest both on sites and in holes, and an atom that it replaces goes to the perfect crystal. A guest beside a vacancy wasn't tried, and a large one may lie lower there. Nor was it tried on the sites of the Ru or inside that, where it may lie lower. Relaxations ran to 0.015 eV/Å, looser than the program's default, on 4 k-points with a Gaussian smearing of 0.25 eV. Each energy is a single point on 24 k-points, at a smearing of 0.15 eV, with a search for lower electronic states, extrapolated to no smearing. In those the program solves a few k-points and interpolates to the rest, which isn't its default, and the search's trials take a coarser mesh. The other cells' meshes are about as dense. The other methods are such single points on r²SCAN's lowest structures, scaled to their own volume of Mo: PBEsol (360 eV, lengths × 0.9932) and RPBE (360 eV, lengths × 1.008). Neighbours are an element's atoms up to 1.25 times as far as its nearest. A segregation energy is a form's energy less that of the guest's lowest form in the perfect crystal, so a negative one means that the interface binds it. Whether the guest would dissolve or precipitate isn't tested.", "known_errors": "In our tests on 6 cases at interfaces, twice the area moved the lowest segregation energy by 0.04 eV on average (8% of the mean size, and at most 0.11 eV), and the change in the work of separation by 0.07 eV on average (8% of the mean size, and at most 0.18 eV). Harder searches on other potentials found a form over 0.05 eV lower, in the bulk or at the interface, in none of 20 random cases, and on the faces in 4 of 20. None of those tests had a compound wire or SiO2. ", "lab_check": "Too few measurements could be compared to pass or fail our segregation energies at interfaces. Against the only one, a loosely measured enthalpy at Al's interface with Al₂O₃, r²SCAN bound the guest too weakly, by 57% of the measured size.", "clean_interface": {"method": "r²SCAN", "surface_cells_of_wire_and_partner": [15, 16], "angle_between_their_shortest_lattice_vectors_deg": 24.7, "wire_strain_percent": 0, "partner_principal_strains_percent": [3.0, 0.9], "wire_thickness_A": 13.3, "partner_thickness_A": 8.6, "wire_atoms_in_a_full_layer": 15, "wire_atoms_added_at_the_interface": 0, "wires_outer_layers": [{"atoms": 15, "spacing_from_the_partners_first_layer_A": 2.27}], "pairs_across_the_interface": {"Mo-Ru": {"shortest_A": 2.43, "within_3.6_A": {"pairs_per_nm2": 51.3, "mean_A": 2.94}}}, "work_of_separation_J_m2": 4.95, "work_of_parting_one_layer_within_the_wire_J_m2": 5.99, "found_by": "learned potentials' searches over translations and the number of the wire's atoms, with the lowest forms relaxed in r²SCAN. The orientation and termination were chosen, and the interface was kept sharp."}, "in_the_perfect_crystal": [{"form": "in place of Mo", "r²SCAN": {"site_without_the_guest": {"neighbours": "14 Mo at a mean 2.91 Å", "Voronoi_volume_A3": 15.6}, "guest_to_neighbours_A": {"Mo": [2.78, 2.78, 2.78, 2.78, 2.78, 2.78, 2.78, 2.78, 3.17, 3.17, 3.17, 3.17, 3.17, 3.17]}, "guest_Voronoi_volume_A3": 16.4, "largest_move_of_the_host_A": 0.05, "guest_Bader_charge_e": 1.2}}], "at_the_interface": [{"form": "in place of Mo, 1.1 Å from the plane", "such_places_per_nm2": 1.9, "r²SCAN": {"site_without_the_guest": {"neighbours": "3 Ru at a mean 2.82 Å and 10 Mo at a mean 2.91 Å", "Voronoi_volume_A3": 15.8}, "guest_to_neighbours_A": {"Ru": [2.62, 2.72, 3.15, 3.21], "Mo": [2.79, 2.81, 2.83, 2.86, 2.87, 2.9, 3.12, 3.16, 3.22, 3.25]}, "guest_Voronoi_volume_A3": 16.8, "largest_move_of_the_host_A": 0.1, "guest_Bader_charge_e": 1.35, "segregation_energy_eV": -0.46}}, {"form": "in place of Mo, 1.1 Å from the plane", "such_places_per_nm2": 1.9, "r²SCAN": {"site_without_the_guest": {"neighbours": "1 Ru at a mean 2.43 Å and 10 Mo at a mean 2.90 Å", "Voronoi_volume_A3": 15.9}, "guest_to_neighbours_A": {"Ru": [2.46], "Mo": [2.77, 2.8, 2.84, 2.86, 2.88, 2.9, 3.07, 3.2, 3.23, 3.25]}, "guest_Voronoi_volume_A3": 17.1, "largest_move_of_the_host_A": 0.17, "guest_Bader_charge_e": 1.31, "segregation_energy_eV": -0.41}}, {"form": "in place of Mo, 1.1 Å from the plane (the roomiest site)", "such_places_per_nm2": 0.95, "r²SCAN": {"site_without_the_guest": {"neighbours": "1 Ru at a mean 2.43 Å and 10 Mo at a mean 2.90 Å", "Voronoi_volume_A3": 15.9}, "guest_to_neighbours_A": {"Ru": [2.47], "Mo": [2.78, 2.79, 2.79, 2.89, 2.89, 2.89, 3.05, 3.22, 3.22, 3.26]}, "guest_Voronoi_volume_A3": 17.0, "largest_move_of_the_host_A": 0.15, "guest_Bader_charge_e": 1.3, "segregation_energy_eV": -0.38}}, {"form": "in place of Mo, 1.1 Å from the plane", "such_places_per_nm2": 1.9, "r²SCAN": {"site_without_the_guest": {"neighbours": "2 Ru at a mean 2.72 Å and 10 Mo at a mean 2.90 Å", "Voronoi_volume_A3": 15.7}, "guest_to_neighbours_A": {"Ru": [2.5, 2.93, 3.12], "Mo": [2.76, 2.8, 2.83, 2.85, 2.87, 2.89, 3.1, 3.22, 3.25, 3.26]}, "guest_Voronoi_volume_A3": 16.9, "largest_move_of_the_host_A": 0.16, "guest_Bader_charge_e": 1.31, "segregation_energy_eV": -0.34}}, {"form": "in place of Mo, 1.2 Å from the plane", "such_places_per_nm2": 0.95, "r²SCAN": {"site_without_the_guest": {"neighbours": "3 Ru at a mean 2.78 Å and 10 Mo at a mean 2.89 Å", "Voronoi_volume_A3": 15.6}, "guest_to_neighbours_A": {"Ru": [2.54, 2.94, 2.94], "Mo": [2.79, 2.83, 2.83, 2.84, 2.86, 2.87, 3.05, 3.19, 3.2, 3.2]}, "guest_Voronoi_volume_A3": 16.7, "largest_move_of_the_host_A": 0.16, "guest_Bader_charge_e": 1.33, "segregation_energy_eV": -0.34}}, {"form": "in place of Mo, 1.1 Å from the plane", "such_places_per_nm2": 1.9, "r²SCAN": {"site_without_the_guest": {"neighbours": "3 Ru at a mean 2.77 Å and 10 Mo at a mean 2.90 Å", "Voronoi_volume_A3": 15.5}, "guest_to_neighbours_A": {"Ru": [2.61, 2.76, 2.99], "Mo": [2.79, 2.8, 2.83, 2.85, 2.86, 2.86, 3.1, 3.2, 3.22, 3.22]}, "guest_Voronoi_volume_A3": 16.7, "largest_move_of_the_host_A": 0.17, "guest_Bader_charge_e": 1.34, "segregation_energy_eV": -0.33}}, {"form": "in place of Mo, 1.1 Å from the plane (the tightest site)", "such_places_per_nm2": 1.9, "r²SCAN": {"site_without_the_guest": {"neighbours": "3 Ru at a mean 2.77 Å and 10 Mo at a mean 2.89 Å", "Voronoi_volume_A3": 15.3}, "guest_to_neighbours_A": {"Ru": [2.62, 2.83, 2.89], "Mo": [2.77, 2.78, 2.78, 2.8, 2.81, 2.88, 3.19, 3.2, 3.24, 3.24]}, "guest_Voronoi_volume_A3": 16.4, "largest_move_of_the_host_A": 0.12, "guest_Bader_charge_e": 1.31, "segregation_energy_eV": -0.14}}], "lowest_form": {"segregation_energy_eV": {"r²SCAN": -0.46, "PBEsol": -0.36, "RPBE": -0.37}, "agreement": "The methods agree on the sign. In r²SCAN, PBEsol and RPBE the interface binds the guest. They span 0.10 eV, or 22% of the largest."}, "cohesion": {"method": "The cell is parted between its two materials by 13 Å of vacuum, with a dipole correction, and relaxed. The change in the work of separation is the guest's energy on the faces less that in its lowest form at the interface (Rice and Wang's measure), so a positive one strengthens it and a negative one embrittles it. This is ideal brittle parting, with no plasticity, and it matters only as far as the guest gathers there. r²SCAN relaxed 4 of the potential's forms on the faces. The two materials stay joined at the cell's second interface.", "lab_check": "This sort missed its lab check, of the sign of a guest's effect on adhesion. With the guest in the lowest form that counted on either face, r²SCAN (in some cases r²SCAN+rVV10) had the right sign in 12 of 13 cases where it lowers a measured adhesion, and in 6 of 11 where it raises one (3 of 11 before we found values on oxides' faces unsound, and stopped counting them). With the guest kept on the wire's face those were 9 of 13 and 9 of 11. Most of the measurements are loose, and a bare face can be far more reactive than a real one.", "with_the_guest_on_the_face_of_the_wire": {"form": "in place of Mo, 0.3 Å beyond the outermost plane of the face of Mo", "r²SCAN": {"site_without_the_guest": {"neighbours": "10 Mo at a mean 2.87 Å"}, "guest_off_that_site_A": 0.36, "guest_to_neighbours_A": {"Mo": [2.84, 2.84, 2.84, 2.84, 2.94, 2.94, 3.18, 3.18, 3.3, 3.3]}, "largest_move_of_the_host_A": 0.09, "guest_Bader_charge_e": 1.09, "change_in_work_function_eV": -0.08, "segregation_energy_eV": -1.05}, "change_in_work_of_separation_eV_per_guest": {"r²SCAN": -0.58, "PBEsol": -0.65, "RPBE": -0.54}, "at_this_coverage": {"r²SCAN": {"J_m2": -0.09, "percent_of_the_clean_work": -1.8}}, "agreement": "The methods agree on the sign. In r²SCAN, PBEsol and RPBE it lowers the work of separation of the interface. They span 0.11 eV, or 17% of the largest."}, "with_the_guest_on_the_face_of_the_other_material": {"form": "added, 1.9 Å beyond the outermost plane of the face of Ru", "r²SCAN": {"guest_to_neighbours_A": {"Ru": [2.49, 2.5, 2.51]}, "largest_move_of_the_host_A": 0.14, "guest_Bader_charge_e": 1.2, "change_in_work_function_eV": -0.93, "segregation_energy_eV": -0.85}, "change_in_work_of_separation_eV_per_guest": {"r²SCAN": -0.39, "PBEsol": -0.35, "RPBE": -0.25}, "at_this_coverage": {"r²SCAN": {"J_m2": -0.06, "percent_of_the_clean_work": -1.2}}, "agreement": "The methods agree on the sign. In r²SCAN, PBEsol and RPBE it lowers the work of this parting, which isn't the easiest. They span 0.14 eV, or 36% of the largest."}}, "structure": {"about": "The lowest form at the interface, relaxed in r²SCAN, in Å, from the guest outwards. The interface is normal to z.", "cell": [[-5.457, -7.718, 0.0], [11.824, -2.573, 0.0], [-0.055, -0.078, 21.991]], "atoms": "Zr 0.00 0.00 0.00; Ru 0.16 1.37 2.22; Ru -0.13 -1.55 2.23; Mo 0.92 -2.63 -0.09; Mo -0.93 2.65 -0.14; Mo -0.92 -1.27 -2.35; Mo 0.92 1.33 -2.36; Mo 2.87 0.11 -0.12; Mo -2.89 0.01 -0.11; Mo -1.78 -2.56 -0.10; Ru -2.22 0.13 2.23; Mo 1.77 2.62 -0.11; Ru 2.31 -0.49 2.18; Mo 1.82 -1.25 -2.33; Mo -1.83 1.31 -2.34; Ru -2.11 2.84 2.19; Ru 2.75 2.33 2.18; Ru -2.66 -2.64 2.20; Ru 0.80 -0.20 4.29; Mo 3.61 -2.56 -0.09; Ru 2.22 -3.16 2.18; Ru 0.30 3.97 2.07; Mo -3.63 2.64 -0.11; Mo 0.01 -3.83 -2.35; Mo -3.65 -1.26 -2.35; Mo 3.65 1.32 -2.36; Mo 0.00 3.88 -2.35; Mo -0.01 0.03 -4.57; Ru -0.26 -4.18 2.09; Ru -1.42 1.46 4.31; Ru -1.70 -1.34 4.31; Ru 1.11 2.57 4.30; Mo -4.52 -2.52 -0.11; Mo 4.53 2.56 -0.14; Ru 0.64 -2.92 4.32; Mo -2.73 -3.83 -2.34; Mo 2.73 -3.83 -2.34; Mo 4.55 -1.27 -2.34; Mo -4.56 1.32 -2.35; Mo 0.91 -2.54 -4.56; Ru -4.61 1.64 2.06; Mo -2.74 3.89 -2.36; Mo 2.73 0.03 -4.56; Mo -2.74 0.03 -4.56; Mo -0.92 2.60 -4.57; Ru 4.86 0.83 2.18; Ru -4.86 -1.00 2.19; Ru 3.31 0.88 4.27; Mo 5.49 -0.02 -0.11; Mo -5.49 0.01 -0.13; Mo -1.82 -2.54 -4.55; Mo 1.81 2.60 -4.56; Ru 4.75 -1.93 2.14; Ru 3.13 -1.84 4.29; Ru -3.90 0.28 4.29; Ru -1.23 4.18 4.28; Ru -1.87 -4.05 4.27; Mo 3.63 -2.55 -4.57; Mo -3.64 2.60 -4.57; Ru -3.72 2.98 4.32; Ru 0.21 1.26 6.35; Ru -4.20 -2.47 4.33; Ru -0.11 -1.50 6.38; Ru -2.32 0.15 6.38; Ru 2.39 -0.42 6.34; Ru 2.87 -4.58 4.29; Mo -6.37 -1.27 -2.35; Mo 6.37 1.32 -2.35; Mo -4.56 -2.55 -4.57; Mo 4.54 2.60 -4.56; Mo -0.92 -1.25 -6.78; Mo 0.90 1.31 -6.79; Ru 5.63 -0.64 4.28; Mo 5.45 0.03 -4.57; Mo -5.47 0.02 -4.57; Mo 1.81 -1.26 -6.79; Mo -1.83 1.31 -6.80; Ru 2.69 2.36 6.37; Ru -2.14 2.88 6.38; Ru -2.60 -2.64 6.39; Ru 2.22 -3.14 6.38; Ru 0.36 3.97 6.36; Ru 5.83 2.07 4.27; Ru -0.27 -4.19 6.34; Mo -7.25 -2.64 -0.12; Ru -6.41 -0.80 4.29; Mo 7.28 2.66 -0.10; Mo -0.01 -3.83 -6.78; Mo -3.65 -1.26 -6.79; Mo 3.63 1.32 -6.79; Mo -0.01 3.88 -6.79; Ru 7.41 1.79 2.20; Ru -7.39 -2.00 2.22; Ru -4.63 1.70 6.36; Ru -4.82 -1.01 6.38; Ru 4.91 0.78 6.37; Ru 4.70 -1.91 6.34; Mo 2.72 -3.83 -6.79; Mo 4.54 -1.26 -6.79; Mo 2.72 3.89 -6.79; Mo -4.56 1.31 -6.79; Mo -2.74 3.88 -6.79; Ru 0.84 -0.22 8.48; Ru -1.31 1.49 8.44; Ru -1.79 -1.30 8.46; Mo -7.29 -2.55 -4.57; Mo 7.27 2.60 -4.57; Ru 1.16 2.56 8.53; Mo -0.01 0.03 -9.01; Ru 3.28 0.84 8.43; Ru 0.67 -2.86 8.60; Ru 3.10 -1.83 8.48; Ru -3.86 0.24 8.48; Mo 0.90 -2.54 -9.00; Mo 6.36 1.31 -6.79; Mo -6.38 -1.26 -6.80; Mo -2.75 0.02 -9.00; Mo 2.72 0.04 -9.02; Mo -0.93 2.59 -9.02; Mo -1.83 -2.55 -9.00; Ru -1.26 4.19 8.48; Mo 1.80 2.60 -9.02; Ru -1.83 -4.06 8.46; Ru -3.73 2.97 8.56; Ru -4.19 -2.49 8.56; Ru -7.33 -2.09 6.38; Ru 7.41 1.86 6.39; Mo 3.63 -2.54 -9.02; Mo -3.66 2.59 -9.01; Ru 2.96 -4.65 8.46; Ru 5.61 -0.59 8.53; Mo 4.54 2.60 -8.99; Mo -4.57 -2.55 -9.01; Ru 5.83 2.10 8.46; Mo 5.44 0.02 -9.02; Mo -5.48 0.02 -9.02; Ru -6.39 -0.70 8.44; Mo 0.81 1.23 10.73; Mo -0.89 -1.34 10.76; Mo 1.77 -1.31 10.76; Mo -1.97 1.18 10.75; Mo -0.05 3.80 10.74; Mo 3.63 1.33 10.77; Mo -0.09 -3.94 10.76; Mo -3.69 -1.32 10.78; Mo 4.48 -1.36 10.73; Mo 2.63 -3.83 10.76; Mo 2.63 3.82 10.77; Mo -4.64 1.25 10.74; Mo -2.79 3.83 10.78; Mo 7.26 2.61 -9.00; Mo -7.29 -2.55 -9.00; Mo 6.31 1.21 10.77; Mo -6.47 -1.43 10.75"}, "run_times": ["relaxations with the learned potential PET-MAD, which propose the guest's sites, 3 runs (128 to 154 atoms): 69 to 153 s each on 16 vCPUs (AMD EPYC, Intel Xeon).", "r²SCAN relaxation, 13 runs (128 to 154 atoms): 177 to 1,469 s each on 8 vCPUs (AMD EPYC, AMD EPYC 9755, Intel Xeon).", "r²SCAN single point, with a search for lower electronic states, in the DFT code, 10 runs (128 to 154 atoms): 340 to 5,578 s each on 16 vCPUs (AMD EPYC, Intel Xeon).", "PBEsol stresses of the perfect crystal, for its lattice, in the DFT code (1 atoms): 5 s on 16 vCPUs (AMD EPYC).", "PBEsol single point, with a search for lower electronic states, in the DFT code, 2 runs (128 to 154 atoms): 313 to 605 s each on 16 vCPUs (Intel Xeon).", "PBEsol single point, with a search for lower electronic states, in the DFT code (128 atoms): 25 s on one H200.", "RPBE stresses of the perfect crystal, for its lattice, in the DFT code (1 atoms): 4 s on 16 vCPUs (AMD EPYC).", "RPBE single point, with a search for lower electronic states, in the DFT code, 2 runs (128 to 154 atoms): 327 to 1,498 s each on 16 vCPUs (AMD EPYC 9755, Intel Xeon).", "RPBE single point, with a search for lower electronic states, in the DFT code (128 atoms): 15 s on one H200.", "PBEsol single point, with a search for lower electronic states, in the DFT code, 4 runs (154 to 155 atoms): 35 to 43 s each on one H100.", "RPBE single point, with a search for lower electronic states, in the DFT code, 4 runs (154 to 155 atoms): 38 to 43 s each on one H100.", "r²SCAN relaxation (154 atoms): 15 s on one H200.", "r²SCAN relaxation, 5 runs (154 to 155 atoms): 18 to 26 s each on one H100.", "r²SCAN single point, with a search for lower electronic states, in the DFT code (154 atoms): 91 s on one H200.", "r²SCAN single point, with a search for lower electronic states, in the DFT code, 2 runs (154 to 155 atoms): 99 s each on one H100."]}